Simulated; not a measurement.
{"series": "IrCl(CO)3* + H* → Ir(CO)3* + HCl* on IrSi(011)", "what_changes": "the layer that covers the face", "about": "These values are gathered from the members' own records, and the series may have further members that aren't given here. A pair of members is compared in the methods that have both. The methods disagree on it if two put it in opposite orders, each by more than any stated margin, and it's otherwise too close to tell if one is within that margin. Signs are counted likewise. A percentage is null where the mean size is within the margin. Agreement between methods doesn't show that they're right.", "quantities": [{"quantity": "the top above the reactants, in eV", "methods_and_checks": ["Plane-wave PAW DFT. rev-vdW-DF2 made the structures and vibrations, from starts that learned potentials proposed, and r²SCAN+rVV10, optB88-vdW and RPBE are single points on those structures. optB88-vdW is close kin to rev-vdW-DF2, so their agreement shows little. RPBE has no dispersion, so it binds large fragments too weakly, to the slab and to each other. A star marks what is adsorbed. Energies are electronic, with no zero-point energy unless they say so. PET-MAD ran with D3 dispersion. A covered cell keeps its whole layer, and no barrier to getting through that is counted. Against 15 barriers of small molecules on Ru, Rh, Ir and NiAl, derived from measurements (three are those of functionals that match molecular beams, one of them RPBE), the mean absolute error was 0.41 eV (46% of the mean size) in rev-vdW-DF2, 0.50 (55%) in r²SCAN+rVV10, 0.35 (39%) in optB88-vdW and 0.16 (18%) in RPBE. On average rev-vdW-DF2 put the 7 from the gas 0.56 eV (77%) too low, the 5 splittings on the surface 0.29 eV (31%) too low and the 3 recombinations 0.28 eV (22%) too high. In rev-vdW-DF2, 29 differences between them of over 0.2 eV (0.87 on average) were 58% off, and 86% had the right sign. So rev-vdW-DF2 missed our pass mark (0.2 eV and 25%, with differences under 50% off and 85% right in sign). RPBE met it. Trends between faces are barely tested. No measured case had a halogen, a precursor or a large ligand, or was on Mo or a silicide. That check is of clean faces. Among spectators only two values were checked, water's binding among O on Ru and CO's barrier to burning among O on Rh (with 0.44 of a layer, against the measured 0.5), and the mean absolute error was 0.18 eV (20% of the mean size) in rev-vdW-DF2, 0.33 (37%) in r²SCAN+rVV10, 0.18 (21%) in optB88-vdW and 0.27 (30%) in RPBE. These are too few for a pass."], "members": [{"member": "none", "rev-vdW-DF2": 1.34, "r²SCAN+rVV10": 1.56, "optB88-vdW": 1.33, "RPBE": 1.26}, {"member": "H*, 16 in the cell, or 10.2 a nm²", "note": "On the lowest proposed path DFT couldn't converge this step's saddle, so the barrier is only an estimate, which may be too high or too low. Its own record lists doubts. ", "rev-vdW-DF2": 1.45, "r²SCAN+rVV10": 1.61, "optB88-vdW": 1.51, "RPBE": 1.38}], "agreement": {"margin": 0.05, "all methods but RPBE": {"on_each_member's_sign": {"agree": 2, "disagree": 0}, "on_each_pair's_order": {"agree": 0, "disagree": 0, "too_close_to_tell": 1}}, "all methods": {"on_each_member's_sign": {"agree": 2, "disagree": 0}, "on_each_pair's_order": {"agree": 0, "disagree": 0, "too_close_to_tell": 1}}, "r²SCAN+rVV10 against rev-vdW-DF2": {"on_each_member's_sign": {"agree": 2, "disagree": 0}, "on_each_pair's_order": {"agree": 0, "disagree": 0, "too_close_to_tell": 1}, "mean_difference": 0.19, "mean_absolute_difference_as_percent_of_the_mean_size": 13.6, "mean_absolute_difference_in_changes_between_members_as_percent_of_their_mean_size": 54.5}, "optB88-vdW against rev-vdW-DF2": {"on_each_member's_sign": {"agree": 2, "disagree": 0}, "on_each_pair's_order": {"agree": 1, "disagree": 0}, "mean_difference": 0.025, "mean_absolute_difference_as_percent_of_the_mean_size": 2.5, "mean_absolute_difference_in_changes_between_members_as_percent_of_their_mean_size": 63.6}, "RPBE against rev-vdW-DF2": {"on_each_member's_sign": {"agree": 2, "disagree": 0}, "on_each_pair's_order": {"agree": 1, "disagree": 0}, "mean_difference": -0.075, "mean_absolute_difference_as_percent_of_the_mean_size": 5.4, "mean_absolute_difference_in_changes_between_members_as_percent_of_their_mean_size": 9.1}}}]}